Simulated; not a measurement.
{"reaction": "ZrI4 + H2S → ZrI3(SH) + HI", "what": "Exchange of I in zirconium tetraiodide with H2S, in the gas", "ligands": {"SH": "sulfanyl"}, "about": "Each species is calculated as one uncharged molecule in vacuum, in its lowest form found, whatever its form in a real solid, liquid or vapour. Molecules are chosen to fill series, and some have never been made.", "series": ["Exchange of I in MI4 with H2S, in the gas", "Exchange of X in ZrX4 with H2S, in the gas", "Exchange of I in ZrI4 with a co-reactant, in the gas"], "method": {"program": "The DFT code, in Gaussian basis sets, with all electrons and scalar relativity (X2C).", "structures": "Shapes, conformers and spins were searched with the learned potential OrbMol-v2. The lowest few of each spin were then relaxed in PBE0-D3(BJ), which also gave the harmonic vibrations. That used x2c-TZVPPall on C and H, and the energies' basis on other atoms.", "energies": "Single points on those structures, each with a search for lower electronic states, in x2c-TZVPPall (quadruple zeta from K on) with added diffuse functions, and with no counterpoise correction. Open shells are unrestricted, and so is a singlet where that lowers it. Each species has the spin that is lowest in ωB97M-V, which is the main method. ωB97M(2) is a double hybrid.", "CCSD(T)": "On restricted Hartree–Fock orbitals, in x2c-TZVPPall, plus MP2's change on going to x2c-QZVPPall with added diffuse functions. Hf to Hg instead have cc-pwCVTZ-PP and cc-pwCVQZ-PP, with core potentials. The valence is correlated, with any shells just under it, and the rest is frozen. It isn't extrapolated to a complete basis.", "thermal_terms": "An ideal gas at 1 bar, of rigid rotors with PBE0-D3(BJ)'s unscaled harmonic vibrations. The entropy of modes under about 100 cm⁻¹ is damped by Grimme's formula. Only one conformer counts, so entropies and free energies of floppy molecules are rough. All the methods share these terms, and the spin–orbit shift.", "charges_and_bond_orders": "Intrinsic charges and spin populations come from the DFT code's own form of intrinsic atomic orbitals, and bond orders are Wiberg–Mayer indices in similar orbitals.", "spin_orbit_coupling": "Its shift is that of self-consistent two-component PBE0, in a triple-zeta basis with spin–orbit core potentials on heavy atoms. A light degenerate radical has its first-order lowering instead, and a free F, Cl or Br atom has its hydride's shift plus that lowering (an atom's from the DFT code's built-in PBE atom)."}, "check_against_measurements": "This reaction counts as unchecked, as the check had too few cases like it. On 30 measured exchange enthalpies (nearly all the mean, per ligand, of replacing all of a centre's halides, methyls or hydrides with HF or water), ωB97M-V is off by a mean of 5 kJ/mol (11%), and passes the marks that were set beforehand.", "check_of_the_search": "Of 139 random reactions that were searched again, with 2.5 times the effort and other random starts, 0 of 263 species and 2 of 32 saddles came out over 4 kJ/mol lower. The largest fall in a barrier was 41 kJ/mol (13%). The reaction enthalpies moved by a mean of 0.1 kJ/mol (0.04%). That leaves out 1 whose repeat hadn't ended.", "products_less_reactants": {"enthalpy_at_298_K_kJ_per_mol": {"ωB97M-V": 50.4, "PBE0-D3(BJ)": 52.7, "r²SCAN-D4": 51.4, "ωB97M(2)": 58.4, "CCSD(T)": 56.2}, "agreement": "The 5 values agree on its sign. They span 8 kJ/mol, or 16% of ωB97M-V's.", "its_parts_kJ_per_mol": {"ωB97M-V electronic energy": 54.9, "spin–orbit shift": 0.4, "PBE0-D3(BJ) zero-point energy": -5.4, "heating to 298 K": 0.5}, "PBE0-D3(BJ)_entropy_at_298_K_J_per_mol_K": 26, "ωB97M-V_Gibbs_energy_at_1_bar_kJ_per_mol": {"298 K": 43, "500 K": 37, "700 K": 30}, "D3(BJ)_dispersion's_part_of_PBE0's_value_kJ_per_mol": 0.8}, "barrier": {"path": "One step, in the reactant's spin, in which one molecule of the co-reactant binds to the centre, and passes a hydrogen to the leaving ligand's donor atom. No other mechanism was searched, and one may be faster. Any complex of the two reactants isn't calculated here. Where a Lewis acid meets a base such as NH3 or H2O, the barrier from their complex can be higher by 100 kJ/mol or more.", "search": "It's the lowest found in 16 tries with the learned potential OrbMol-v2, refined in PBE0-D3(BJ). It was followed downhill to both sides in PBE0-D3(BJ) too.", "check_against_measurements": "This kind of step is unchecked, as the check had no such case. A check on 9 measured activation energies (of β-hydride elimination from alkyls of B, Al and Ga, and of the decay of SiH4, Si2H6 and GeH4) missed its marks, as only 5 gave a saddle in PBE0. With ωB97M-V added for such saddles, 9 of the same cases give one, and ωB97M-V is off by a mean of 10 kJ/mol (6.3%), and most on Si2H6, whose saddle lies under its products. Its changes between like molecules are 83% off, and too few are clear for a verdict.", "from_the_separate_reactants_to_the_saddle_without_tunnelling": {"enthalpy_at_298_K_kJ_per_mol": {"ωB97M-V": 66.5, "PBE0-D3(BJ)": 48.9, "r²SCAN-D4": 52.1, "ωB97M(2)": 72.5, "CCSD(T)": 68.7}, "agreement": "The 5 values agree on its sign. They span 24 kJ/mol, or 36% of ωB97M-V's.", "its_parts_kJ_per_mol": {"ωB97M-V electronic energy": 73.7, "spin–orbit shift": 0.0, "PBE0-D3(BJ) zero-point energy": -4.6, "heating to 298 K": -2.7}, "PBE0-D3(BJ)_entropy_at_298_K_J_per_mol_K": -131, "ωB97M-V_Gibbs_energy_at_1_bar_kJ_per_mol": {"298 K": 105, "500 K": 133, "700 K": 159}, "D3(BJ)_dispersion's_part_of_PBE0's_value_kJ_per_mol": -16.8}, "saddle_in_PBE0-D3(BJ)": {"imaginary_wavenumber_cm⁻¹": 99, "breaking": [{"bond": "S–H", "length_Å": 1.926, "order": 0.24}, {"bond": "Zr–I", "length_Å": 3.329, "order": 0.25}], "forming": [{"bond": "I–H", "length_Å": 1.731, "order": 0.7}, {"bond": "Zr–S", "length_Å": 2.514, "order": 0.81}], "moving_hydrogen's_intrinsic_charge_e": 0.08, "centre's_intrinsic_charge_e": 0.9, "atoms_Å": "Zr 0.000 0.000 0.000; I -0.572 -3.242 -0.496; I 1.559 -0.201 -2.186; I 0.637 2.501 0.753; I -2.650 0.279 -0.348; S 0.780 -1.158 2.091; H 0.154 -2.548 0.913; H 2.034 -1.201 1.598"}}, "rates": {"method": "Transition-state theory for this one path, with no tunnelling or recrossing, for a free precursor molecule in 100 Pa of the co-reactant. It's capped where the step or its reverse would outrun the collisions of hard spheres 5 Å across. Where the two bind by over about 90 kJ/mol, most of the precursor can be held as their complex, and reacts more slowly than this. It's the forward rate alone, in the high-pressure limit, so a small molecule at a reactor's pressure can be far slower, and a surface far faster. The rates aren't checked against measurements, and an error of 10 kJ/mol changes one 8-fold at 300 °C. The methods share their entropies, whose error can be tenfold too, and isn't in the spread.", "200 °C": {"log10_of_the_rate_per_s": {"ωB97M-V": -4.3, "PBE0-D3(BJ)": -2.3, "r²SCAN-D4": -2.7, "ωB97M(2)": -4.9, "CCSD(T)": -4.5}, "spread_across_methods_in_powers_of_ten": 2.6, "in_ωB97M-V": {"set_by": "the saddle", "ΔH_kJ_per_mol": 68, "log10_of_the_prefactor_of_exp(−ΔH/RT)_per_s": 3.2}}, "300 °C": {"log10_of_the_rate_per_s": {"ωB97M-V": -2.9, "PBE0-D3(BJ)": -1.3, "r²SCAN-D4": -1.6, "ωB97M(2)": -3.5, "CCSD(T)": -3.1}, "spread_across_methods_in_powers_of_ten": 2.2, "in_ωB97M-V": {"set_by": "the saddle", "ΔH_kJ_per_mol": 69, "log10_of_the_prefactor_of_exp(−ΔH/RT)_per_s": 3.4}}, "400 °C": {"log10_of_the_rate_per_s": {"ωB97M-V": -1.9, "PBE0-D3(BJ)": -0.6, "r²SCAN-D4": -0.8, "ωB97M(2)": -2.4, "CCSD(T)": -2.1}, "spread_across_methods_in_powers_of_ten": 1.8, "in_ωB97M-V": {"set_by": "the saddle", "ΔH_kJ_per_mol": 70, "log10_of_the_prefactor_of_exp(−ΔH/RT)_per_s": 3.5}}}, "species": [{"species": "ZrI4", "name": "zirconium tetraiodide", "formula": "I4Zr", "spin": "singlet", "starts_relaxed": {"by the learned potential": 16, "by DFT, until clearly higher": 3}, "in_PBE0-D3(BJ)": {"bonds_to_the_centre": [{"ligand": "I", "count": 4, "distances_Å": {"Zr–I": 2.676}, "bond_order": 1.17, "relaxed_force_constant_N_per_m": 172, "ligand's_intrinsic_charge_e": -0.21}], "angles_degrees": {"I–Zr–I": [109, 110]}, "centre's_charge_e": {"intrinsic": 0.84, "Bader": 1.98}, "dipole_moment_D": 0.0, "highest_filled_level_eV": -7.91, "orbital_gap_eV": 4.91, "zero_point_energy_kJ_per_mol": 7.1, "entropy_at_298_K_J_per_mol_K": 421, "strongest_harmonic_infrared_bands_[cm⁻¹,km/mol]": [[262, 151]], "atoms_Å": "Zr 0.000 0.000 0.000; I 0.638 -2.595 0.143; I 0.110 0.806 -2.549; I 1.727 1.428 1.462; I -2.477 0.365 0.943"}}, {"species": "H2S", "name": "hydrogen sulfide", "formula": "H2S", "smiles": "S", "spin": "singlet"}, {"species": "ZrI3(SH)", "name": "triiodo(sulfanyl)zirconium", "formula": "HI3SZr", "spin": "singlet", "starts_relaxed": {"by the learned potential": 24, "by DFT, until clearly higher": 3}, "in_PBE0-D3(BJ)": {"bonds_to_the_centre": [{"ligand": "I", "count": 2, "distances_Å": {"Zr–I": 2.687}, "bond_order": 1.13, "relaxed_force_constant_N_per_m": 167, "ligand's_intrinsic_charge_e": -0.24}, {"ligand": "I", "count": 1, "distances_Å": {"Zr–I": 2.676}, "bond_order": 1.19, "relaxed_force_constant_N_per_m": 173, "ligand's_intrinsic_charge_e": -0.21}, {"ligand": "SH", "count": 1, "distances_Å": {"Zr–S": 2.399}, "bond_order": 1.15, "relaxed_force_constant_N_per_m": 207, "ligand's_intrinsic_charge_e": -0.22}], "angles_degrees": {"I–Zr–I": [109, 112], "I–Zr–S": [105, 109]}, "centre's_charge_e": {"intrinsic": 0.91, "Bader": 2.02}, "dipole_moment_D": 0.38, "highest_filled_level_eV": -7.77, "orbital_gap_eV": 4.77, "zero_point_energy_kJ_per_mol": 27.6, "entropy_at_298_K_J_per_mol_K": 446, "strongest_harmonic_infrared_bands_[cm⁻¹,km/mol]": [[116, 22], [262, 109], [371, 38], [480, 30], [2655, 9]], "atoms_Å": "Zr 0.000 0.000 0.000; I -1.622 -1.440 -1.586; I 2.014 -1.568 0.841; I -1.324 1.119 2.038; S 0.903 1.835 -1.255; H 1.461 0.949 -2.108"}}, {"species": "HI", "name": "hydrogen iodide", "formula": "HI", "smiles": "I", "spin": "singlet"}], "run_times": ["search over shapes, conformers and spins, with the learned potential OrbMol-v2, 4 runs (2 to 6 atoms): 10 to 28 s each on 4 vCPUs (AMD EPYC).", "PBE0-D3(BJ) relaxations and vibrations, in the DFT code, 2 runs (5 to 6 atoms): 732 to 776 s each on 8 vCPUs (AMD EPYC).", "single points in four functionals, with PBE0's charges and bond orders, in the DFT code, 3 runs (5 to 8 atoms): 148 to 204 s each on 8 vCPUs (AMD EPYC).", "PBE0-D3(BJ) relaxations and vibrations, in the DFT code, 2 runs (2 to 3 atoms): 8 to 9 s each on 4 vCPUs (AMD EPYC).", "single points in four functionals, with PBE0's charges and bond orders, in the DFT code, 2 runs (2 to 3 atoms): 8 to 10 s each on 4 vCPUs (AMD EPYC).", "PBE0 single points without and with spin–orbit coupling, in the DFT code, 4 runs (2 to 6 atoms): 3 to 24 s each on 4 vCPUs (AMD EPYC).", "CCSD(T) in a triple-zeta basis, and MP2 in a quadruple-zeta one, in the DFT code, 2 runs (5 to 6 atoms): 115 to 165 s each on 16 vCPUs (AMD EPYC).", "CCSD(T) in a triple-zeta basis, and MP2 in a quadruple-zeta one, in the DFT code, 2 runs (2 to 3 atoms): 3 to 7 s each on 4 vCPUs (AMD EPYC).", "search for the saddle point, with the learned potential OrbMol-v2 (8 atoms): 102 s on 4 vCPUs (AMD EPYC).", "PBE0-D3(BJ) saddle search and vibrations, in the DFT code (8 atoms): 2,017 s on 8 vCPUs (AMD EPYC).", "PBE0 single points without and with spin–orbit coupling, in the DFT code (8 atoms): 23 s on 8 vCPUs (AMD EPYC).", "CCSD(T) in a triple-zeta basis, and MP2 in a quadruple-zeta one, in the DFT code (8 atoms): 322 s on 32 vCPUs (Intel Xeon)."]}